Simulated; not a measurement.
{"material": "amorphous AlSmO₃ on GaN", "family": "amorphous insulators on GaN and silicon carbide", "design": {"channel": "GaN", "host": "Al", "guest": "Sm", "share": 0.5, "nitrogen": 0}, "what": "one cell of amorphous AlSmO₃", "formula": "Al21Sm21O63", "method": "Quenched from the melt with the learned potential PET-MAD, which also gave the vibrations, and relaxed with its cell in r²SCAN (our DFT code). The gap with vibrations is from one snapshot, so its difference from the gap at rest is noisy. A gap is at Γ. It passes over one filled level for every 20 anions, and up to as many empty ones that are spread over fewer than ten atoms. The optical permittivity is from r²SCAN in VASP.", "check_against_measurements": {"summary": "Barriers for holes were compared with 18 photoemission values from three groups, mostly of simple oxides on GaN. A change of insulator within one group's values was 0.63 eV off, against 1.03 eV for predicting no change, but among the metal oxides alone it was hardly better than predicting no change. Barriers for electrons failed the same check (1.6 eV off, no better than no change), and oxynitrides, the interface's own dipole and the other properties are unchecked.", "properties": {"barrier for holes": {"bar": "missed, with an error in a change of 0.63 eV, where 0.5 was allowed and predicting no change gives 1.03", "least_change_taken_as_resolved": "0.65 eV"}}, "failed": {"barrier for electrons": "an error in a change of 1.63 eV, against a bar of 0.50 and 1.60 for predicting no change"}}, "known_limit": "Against 12 measured cases on GaN and SiC, ten of this method's conduction edges were within about 0.8 eV, as often high as low. MgO's was about 3 eV too low, and that of an oxide of Al and Ti 1.5 eV too high. So a change in the barrier for electrons between insulators was no better than predicting none. Where our DFT code holds a lanthanide's 4f shell in the core, it uses pslibrary's PAW files with an added f projector. That projector was set by agreement with VASP, so a repeat in VASP isn't wholly independent.", "caveats": ["The learned potential treated Sm as Y. DFT has Sm with its 4f shell in the core, so the edges leave out any 4f levels.", "By our own rule, a cell is partly crystallised if its cations' strongest Bragg peak is over half a perfect crystal's. Glassy ones have 0.15 to 0.4 of it, and some lie between.", "The hybrid's gaps of these glasses can miss those of real films by about 2 eV either way. Silica's is 9.9 eV against a measured 8.9 (Afanas'ev and Stesmans, 2000), and MgO's barriers on GaN are 2.3 eV for holes and 0.1 for electrons, against a measured 1.2 and 2.8 (Supardan and colleagues, 2019)."], "quench_ps": 14.1, "partly_crystallised": false, "density_g_cm3": 5.117, "optical_permittivity_zz": 3.26, "gap_ev": {"r2scan": 4.1, "hse06": 5.116, "dielectric_dependent_pbe0": 6.372, "dielectric_dependent_pbe0_with_vibrations": 6.161}, "cations": {"Al": {"anions_around": 4.095, "median_bond_angstrom": 1.766}, "Sm": {"anions_around": 6.286, "median_bond_angstrom": 2.372}}, "largest_force_left_ev_angstrom": 0.052, "structure_from_learned_potential": {"lattice_angstrom": [[11.411, 0.0, 0.0], [0.0, 11.411, 0.0], [0.0, 0.0, 11.411]], "sites_fractional": [["O", 0.9217, 0.6712, 0.3694], ["Sm", 0.9252, 0.1171, 0.6799], ["O", 0.9127, 0.8717, 0.9222], ["O", 0.789, 0.1657, 0.5546], ["O", 0.3562, 0.3489, 0.7692], ["O", 0.1053, 0.6228, 0.203], ["Al", 0.3285, 0.6493, 0.9969], ["Al", 0.9175, 0.387, 0.7105], ["Sm", 0.4339, 0.9469, 0.104], ["Al", 0.5479, 0.2293, 0.9858], ["Al", 0.4381, 0.2252, 0.731], ["Al", 0.5922, 0.6503, 0.4865], ["Al", 0.2049, 0.5722, 0.4759], ["O", 0.4438, 0.3458, 0.9978], ["O", 0.3435, 0.5933, 0.1396], ["O", 0.2051, 0.732, 0.9718], ["Al", 0.8913, 0.8415, 0.7721], ["O", 0.6002, 0.0691, 0.4407], ["O", 0.5787, 0.7438, 0.7614], ["Sm", 0.083, 0.2354, 0.076], ["O", 0.3997, 0.0379, 0.2841], ["O", 0.0714, 0.4882, 0.4241], ["Sm", 0.3395, 0.3965, 0.1441], ["Al", 0.0072, 0.5631, 0.3081], ["O", 0.2744, 0.6623, 0.3693], ["O", 0.0006, 0.3004, 0.6091], ["O", 0.6166, 0.6298, 0.9891], ["O", 0.5607, 0.5738, 0.3571], ["O", 0.6527, 0.3109, 0.4307], ["Sm", 0.1628, 0.8589, 0.6353], ["Sm", 0.9408, 0.0514, 0.277], ["Al", 0.8281, 0.3826, 0.1526], ["O", 0.0146, 0.489, 0.78], ["Sm", 0.711, 0.9093, 0.529], ["O", 0.5366, 0.1235, 0.0938], ["O", 0.3311, 0.5339, 0.8996], ["O", 0.2944, 0.9177, 0.5064], ["O", 0.8557, 0.6876, 0.7658], ["Al", 0.2879, 0.8393, 0.8806], ["O", 0.8669, 0.2663, 0.7943], ["Sm", 0.4825, 0.4109, 0.4572], ["O", 0.9035, 0.3017, 0.0413], ["Sm", 0.9368, 0.6564, 0.569], ["Sm", 0.1804, 0.4162, 0.847], ["O", 0.7697, 0.0515, 0.2035], ["Sm", 0.0766, 0.868, 0.0366], ["O", 0.26, 0.8331, 0.1937], ["Al", 0.8688, 0.7985, 0.2965], ["O", 0.9821, 0.623, 0.9908], ["O", 0.2382, 0.2423, 0.1946], ["Al", 0.8088, 0.2386, 0.9351], ["O", 0.3405, 0.817, 0.7334], ["O", 0.7972, 0.4921, 0.8684], ["Sm", 0.6865, 0.5745, 0.715], ["O", 0.6185, 0.888, 0.9653], ["O", 0.4193, 0.767, 0.958], ["O", 0.7289, 0.7088, 0.5376], ["O", 0.7529, 0.7722, 0.2014], ["O", 0.5794, 0.4673, 0.8368], ["O", 0.8356, 0.4731, 0.6088], ["Al", 0.2437, 0.6845, 0.2203], ["O", 0.959, 0.867, 0.1915], ["O", 0.2885, 0.4449, 0.4964], ["O", 0.0048, 0.2119, 0.3767], ["O", 0.5176, 0.2389, 0.6008], ["O", 0.772, 0.0897, 0.932], ["Al", 0.6773, 0.4782, 0.9669], ["Sm", 0.3789, 0.8352, 0.3586], ["Al", 0.6418, 0.1924, 0.5248], ["Sm", 0.2072, 0.0792, 0.8197], ["O", 0.8533, 0.9134, 0.4013], ["O", 0.53, 0.1734, 0.8431], ["Al", 0.9178, 0.5838, 0.863], ["Sm", 0.615, 0.6523, 0.1876], ["O", 0.7963, 0.2848, 0.2634], ["Al", 0.0489, 0.5343, 0.0885], ["O", 0.0961, 0.0555, 0.6633], ["Al", 0.343, 0.181, 0.2909], ["O", 0.5059, 0.7782, 0.513], ["O", 0.1463, 0.8953, 0.8316], ["O", 0.2997, 0.1967, 0.4374], ["Al", 0.478, 0.8182, 0.6648], ["Sm", 0.7866, 0.9251, 0.0642], ["O", 0.7192, 0.4845, 0.1198], ["Al", 0.5654, 0.7509, 0.9146], ["O", 0.5053, 0.809, 0.2157], ["O", 0.1346, 0.6654, 0.5749], ["O", 0.5548, 0.5369, 0.5842], ["O", 0.7921, 0.9527, 0.7105], ["O", 0.1401, 0.2394, 0.8954], ["O", 0.315, 0.977, 0.9544], ["Sm", 0.145, 0.2971, 0.4782], ["O", 0.9724, 0.8301, 0.6407], ["O", 0.6788, 0.3108, 0.9823], ["O", 0.5443, 0.9603, 0.6535], ["Sm", 0.4064, 0.0634, 0.5264], ["Sm", 0.8535, 0.3202, 0.4464], ["Al", 0.439, 0.4331, 0.8665], ["O", 0.1547, 0.4323, 0.0432], ["O", 0.0415, 0.0573, 0.1013], ["O", 0.4491, 0.3014, 0.2769], ["Sm", 0.6329, 0.1711, 0.2612], ["O", 0.3399, 0.1164, 0.6959], ["O", 0.9537, 0.4675, 0.1988], ["Sm", 0.6382, 0.0116, 0.82]]}, "structure_after_r2scan": {"lattice_angstrom": [[12.106, 0.056, 0.122], [0.056, 11.081, 0.172], [0.122, 0.172, 11.451]], "sites_fractional": [["O", 0.913, 0.6445, 0.3535], ["Sm", 0.9344, 0.1005, 0.6441], ["O", 0.9087, 0.8897, 0.9138], ["O", 0.7817, 0.1708, 0.5482], ["O", 0.3822, 0.3568, 0.7567], ["O", 0.1001, 0.6326, 0.1966], ["Al", 0.3278, 0.6518, 0.0021], ["Al", 0.9209, 0.3851, 0.718], ["Sm", 0.4186, 0.9519, 0.1257], ["Al", 0.5559, 0.2172, 0.9744], ["Al", 0.4542, 0.226, 0.7172], ["Al", 0.5846, 0.6416, 0.501], ["Al", 0.1639, 0.551, 0.4922], ["O", 0.4544, 0.3309, 0.9849], ["O", 0.3336, 0.5968, 0.1467], ["O", 0.2105, 0.7363, 0.9733], ["Al", 0.8854, 0.8538, 0.7701], ["O", 0.6078, 0.077, 0.4239], ["O", 0.5717, 0.7455, 0.7757], ["Sm", 0.0829, 0.2554, 0.0599], ["O", 0.3924, 0.0591, 0.293], ["O", 0.0628, 0.4649, 0.4107], ["Sm", 0.3352, 0.3994, 0.1116], ["Al", 0.0102, 0.5489, 0.2937], ["O", 0.2555, 0.6131, 0.3791], ["O", 0.9932, 0.3011, 0.6152], ["O", 0.5889, 0.6072, 0.0096], ["O", 0.5253, 0.5928, 0.3722], ["O", 0.6509, 0.3236, 0.4056], ["Sm", 0.1699, 0.867, 0.6345], ["Sm", 0.9396, 0.0592, 0.2747], ["Al", 0.8466, 0.3795, 0.1472], ["O", 0.0047, 0.4856, 0.7951], ["Sm", 0.6978, 0.9133, 0.5179], ["O", 0.5443, 0.1126, 0.0896], ["O", 0.3488, 0.532, 0.9083], ["O", 0.3044, 0.9064, 0.5015], ["O", 0.8633, 0.6973, 0.7569], ["Al", 0.2906, 0.8499, 0.8869], ["O", 0.8615, 0.2572, 0.7903], ["Sm", 0.4775, 0.3989, 0.4502], ["O", 0.8972, 0.291, 0.0308], ["Sm", 0.9198, 0.6986, 0.5522], ["Sm", 0.1968, 0.4437, 0.801], ["O", 0.7693, 0.0498, 0.2146], ["Sm", 0.0612, 0.8678, 0.023], ["O", 0.2687, 0.8223, 0.2225], ["Al", 0.866, 0.7844, 0.2929], ["O", 0.9849, 0.6508, 0.9804], ["O", 0.2343, 0.2506, 0.1947], ["Al", 0.8038, 0.2311, 0.9302], ["O", 0.3418, 0.8211, 0.7412], ["O", 0.7926, 0.514, 0.8909], ["Sm", 0.6949, 0.5699, 0.7161], ["O", 0.6245, 0.8635, 0.9756], ["O", 0.4157, 0.7715, 0.9654], ["O", 0.715, 0.7024, 0.5328], ["O", 0.7462, 0.7678, 0.2168], ["O", 0.5906, 0.4623, 0.8426], ["O", 0.8425, 0.4778, 0.6172], ["Al", 0.2331, 0.6725, 0.2333], ["O", 0.9438, 0.8644, 0.1863], ["O", 0.2085, 0.4404, 0.5942], ["O", 0.9948, 0.1653, 0.435], ["O", 0.531, 0.2399, 0.5869], ["O", 0.7539, 0.084, 0.9355], ["Al", 0.6753, 0.4713, 0.9783], ["Sm", 0.3843, 0.777, 0.3773], ["Al", 0.6485, 0.2018, 0.5063], ["Sm", 0.2278, 0.0986, 0.8131], ["O", 0.8642, 0.8759, 0.4188], ["O", 0.5362, 0.1677, 0.8314], ["Al", 0.9154, 0.5914, 0.8647], ["Sm", 0.6134, 0.6444, 0.2013], ["O", 0.8405, 0.2766, 0.2663], ["Al", 0.0595, 0.5553, 0.0696], ["O", 0.1256, 0.0842, 0.6408], ["Al", 0.3441, 0.2068, 0.2885], ["O", 0.5023, 0.7673, 0.5361], ["O", 0.1562, 0.9106, 0.8329], ["O", 0.3271, 0.2401, 0.4384], ["Al", 0.4756, 0.8191, 0.6784], ["Sm", 0.7778, 0.9226, 0.0692], ["O", 0.7269, 0.4683, 0.1303], ["Al", 0.554, 0.7378, 0.9293], ["O", 0.5065, 0.8102, 0.2314], ["O", 0.1053, 0.6786, 0.5592], ["O", 0.5635, 0.5147, 0.5891], ["O", 0.7794, 0.9429, 0.6986], ["O", 0.154, 0.2646, 0.8793], ["O", 0.322, 0.9886, 0.9536], ["Sm", 0.1509, 0.2512, 0.5189], ["O", 0.9789, 0.8785, 0.6516], ["O", 0.6792, 0.3019, 0.9873], ["O", 0.5408, 0.9611, 0.6478], ["Sm", 0.4195, 0.06, 0.5026], ["Sm", 0.872, 0.3317, 0.4553], ["Al", 0.4535, 0.4324, 0.8618], ["O", 0.1593, 0.4557, 0.0223], ["O", 0.0453, 0.0646, 0.1018], ["O", 0.448, 0.3201, 0.2567], ["Sm", 0.6446, 0.1927, 0.2404], ["O", 0.3517, 0.1287, 0.6758], ["O", 0.9698, 0.4646, 0.1708], ["Sm", 0.6353, 0.9926, 0.8192]]}, "run_times": ["r²SCAN and HSE06 on the channel's crystal in our DFT code (4 atoms): 11 s on 16 vCPUs (Intel Xeon).", "melt, quench and vibrations of the glass with PET-MAD, 6 runs (105 atoms): 2,243 to 2,611 s each on 4 vCPUs (AMD EPYC).", "r²SCAN relaxation of the glass in our DFT code, 6 runs (105 atoms): 200 to 678 s each on 16 vCPUs (AMD EPYC, Intel Xeon).", "levels of the glass in our DFT code, once with HSE06 and twice with dielectric-dependent PBE0, 6 runs (105 atoms): 163 to 250 s each on 16 vCPUs (AMD EPYC).", "melt and quench of the insulator on the channel with PET-MAD, 10 runs (292 atoms): 1,273 to 4,472 s each on 16 vCPUs (AMD EPYC).", "r²SCAN relaxation of the stack in our DFT code, 10 runs (382 atoms): 460 to 1,142 s each on 16 vCPUs (AMD EPYC, Intel Xeon)."]}